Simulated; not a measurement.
{"formula": "Ni2Cu3Zn4", "space_group": "C2/m", "property": "electric field gradients and quadrupole couplings", "method": {"name": "r²SCAN", "program": "our DFT code", "known_error": "In our tests on 74 crystals, 83 quadrupole couplings of various elements lay typically 10% from the measured ones, and within 25% four times in five, though small ones can be far off."}, "notes": ["The gradients are for atoms at rest. Vzz is the tensor's principal value of largest size. A coupling is the size of eQVzz/h, for the isotope's tabulated quadrupole moment Q (Stone, IAEA, INDC(NDS)-0833, 2021). A site's number counts its element's sites in the structure's order.", "The gradient at Ni is less sure than the known error says. In our repeats of gradients over 0.3 × 10²¹ V/m² that passed our other checks, our DFT code's and VASP's sizes differed by over a quarter at 17 of 48 sites of Ni and 12 of 44 of Ir, against 4% of all others."], "caution": "Some of these results are doubtful; see the notes after them.", "values": {"sites": {"Ni": {"Vzz_1e21_V_per_m2": 1.87, "asymmetry": 0.37, "isotope": "61Ni", "quadrupole_coupling_size_MHz": 7.31, "highest_NQR_line_MHz": 3.74}, "Cu1": {"Vzz_1e21_V_per_m2": 3.34, "asymmetry": 0.1, "Vzz_axis": "at 48° to its shortest bond (to Zn)", "isotope": "63Cu", "quadrupole_coupling_size_MHz": 17.8, "highest_NQR_line_MHz": 8.9}, "Cu2": {"Vzz_1e21_V_per_m2": -1.21, "asymmetry": 0.99, "isotope": "63Cu", "quadrupole_coupling_size_MHz": 6.46, "highest_NQR_line_MHz": 3.73}, "Zn1": {"Vzz_1e21_V_per_m2": 2.06, "asymmetry": 0.23, "isotope": "67Zn", "quadrupole_coupling_size_MHz": 6.07, "highest_NQR_line_MHz": 1.8}, "Zn2": {"Vzz_1e21_V_per_m2": -1.89, "asymmetry": 0.01, "isotope": "67Zn", "quadrupole_coupling_size_MHz": 5.58, "highest_NQR_line_MHz": 1.67}}}, "structure": {"cell": {"a": 7.747, "b": 3.734, "c": 7.633, "beta": 103.27}, "sites": [["Ni", "4i", 0.3342, 0, 0.7811], ["Cu", "2a", 0, 0, 0], ["Cu", "4i", 0.3323, 0, 0.4422], ["Zn", "4i", 0.0057, 0, 0.3333], ["Zn", "4i", 0.3339, 0, 0.1125]], "relaxed_in": "r²SCAN", "starting_structure": "a calculated one from the Alexandria database"}, "ground_state": {"method": "r²SCAN", "program": "our DFT code", "energy_above_hull_meV_per_atom": 22, "magnetic_order": "none"}, "notes_on_the_results": {"notes": ["By Löwdin's projections, Cu1's d orbitals hold 9.81 electrons, and dxy + dx²−y² − (dxz + dyz)/2 − dz² is −0.01, with z along the axis of Vzz; Cu2's d orbitals hold 9.81 electrons, and dxy + dx²−y² − (dxz + dyz)/2 − dz² is 0.00, with z along the axis of Vzz. These counts move charge from anions to cations, so they compare only between sites with like neighbours, and to about 0.03 electron. A positive imbalance makes Vzz more positive, but uneven p orbitals, which aren't counted, often outweigh it.", "At Ni, Zn1 and Zn2, a coarser mesh of k-points may change the gradient by up to a quarter, or by 0.04 × 10²¹ V/m² where it is small.", "Where the asymmetry is near 1, Vzz's sign and axis say little."]}, "run_times": {"this_property": ["Our DFT code, r²SCAN single point with electric field gradients, 2 runs (9 atoms): 35 s (1,944 k-points) and 55 s (3,872 k-points) on 16 vCPUs (AMD EPYC).", "Our DFT code, r²SCAN single point (9 atoms, 960 k-points): 26 s on 16 vCPUs (AMD EPYC).", "Together these used 31 vCPU-minutes."]}}